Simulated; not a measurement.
{"formula": "Cu3P4S3I3", "space_group": "Pnma", "property": "effective masses", "method": {"name": "r²SCAN+rVV10 without spin–orbit coupling or phonons, as the bare bands' conductivity masses, averaged over each edge's carriers at 300 K", "program": "The DFT code and BoltzTraP2 26.3.1", "known_error": "In our tests against HSE06 with spin–orbit coupling, r²SCAN's mean masses were 8% off for the electrons of 12 semiconductors and 13% off for the holes of nine, which were mostly too light."}, "notes": ["A carrier's mass is the harmonic mean over directions.", "The distance to the next band is the least at one k-point, among the states within 0.1 eV of the edge.", "Spin–orbit coupling on its heavy atoms can change the masses markedly.", "Coordinates of k are in the reciprocal axes of the conventional cell.", "The remaining notes are on the crystal's structure and ground state.", "r²SCAN binds monovalent Cu in halides too weakly against divalent Cu and the metal, by 0.3 to 0.5 eV for each Cu atom in our tests against measurement. So it makes the real CuCl, CuBr and CuI unstable, and halides with less Cu too stable.", "r²SCAN+rVV10 puts Cu's and Ag's filled d levels too high, so such a compound's gap is typically 0.6 to 1.1 eV too narrow, and can close."], "caution": "Some of these results are doubtful; see the notes after them.", "structure": {"cell": {"a": 19.151, "b": 10.015, "c": 6.95}, "sites": [["Cu", "4c", 0.1317, 0.25, 0.0291], ["Cu", "8d", 0.1814, 0.0153, 0.5354], ["P", "4c", 0.023, 0.25, 0.1174], ["P", "4c", 0.3531, 0.25, 0.4201], ["P", "8d", 0.1123, 0.6364, 0.6586], ["S", "4c", 0.443, 0.25, 0.5922], ["S", "8d", 0.0077, 0.5872, 0.71], ["I", "4c", 0.1398, 0.25, 0.6575], ["I", "8d", 0.193, 0.0377, 0.1646]], "relaxed_in": "r²SCAN+rVV10", "starting_structure": "a calculated one from the Materials Project"}, "values": {"electron_mass_mₑ": 2.5, "electron_masses_by_direction_mₑ": {"along a": 1.5, "along b": 2.3, "along c": 9.4}, "electron_density_of_states_mass_mₑ": 3.9, "effective_density_of_conduction_states_at_300_K_per_cm3": 1.9e+20, "conduction_bottom_at": "near k = (0, 0, 0.3)", "distance_to_the_next_conduction_band_eV": 0.0, "hole_mass_mₑ": 1.2, "hole_masses_by_direction_mₑ": {"along a": 0.87, "along b": 1.3, "along c": 1.6}, "hole_density_of_states_mass_mₑ": 1.1, "effective_density_of_valence_states_at_300_K_per_cm3": 3e+19, "valence_top_at": "Γ", "distance_to_the_next_valence_band_eV": 0.04}, "ground_state": {"method": "r²SCAN+rVV10", "program": "dft", "energy_above_hull_meV_per_atom": 16, "magnetic_order": "none"}, "notes_on_the_results": {"notes": ["HSE06 puts the conduction bottom at Γ, so the electrons' masses may differ from these."]}, "run_times": {"this_property": ["r²SCAN+rVV10 single point with band energies, 7 runs (52 atoms, 8 k-points): from 18 s (bands at 1 k-point) to 10 min (bands at 320 k-points) on 16 vCPUs (Intel Xeon), summing to 33 min.", "BoltzTraP2, band interpolation and Boltzmann transport (52 atoms, 16 bands, 395 irreducible k-points): 7 s on 4 vCPUs (AMD EPYC).", "Together these used 8.7 vCPU-hours."]}}